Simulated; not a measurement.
{"formula": "BaLaMn2O5", "space_group": "P4/mmm", "property": "optical response and colour of a metal", "method": {"name": "r²SCAN+U (U = 1.7 eV on Mn)", "program": "dft", "known_error": "In our tests on 21 metals, its reflectance near 633 nm missed the measured one by 4 percentage points in the median, but by 19 to 28 in copper, TiN and AuAl₂, and in an earlier test by 38 in VN."}, "notes": ["The spectrum is that of independent particles, without local fields or spin–orbit coupling. The free electrons' damping isn't calculated, but taken as 0.1 eV. The transitions between bands are smeared by 0.1 eV, and their lifetimes, which would smooth peaks and dips, are left out.", "A reflectance is a flat surface's at normal incidence, and the colour is that of its mirror reflection in daylight. They and ε are means over polarisations. The film is free-standing and has that mean ε, and the sunlight is AM1.5G. The sphere is far smaller than the wavelength, and a value for a range is a mean over photon energy. The dip is the lowest clear local minimum from 390 to 750 nm, and its place is only rough.", "These are the figures of the magnetic order that is given, and can change much with that order. The plasma energy and colour can be far off if the moments are false. r²SCAN+U misplaces the f levels of La, so the transitions from or to them are unreliable.", "The lowest plasmon is taken as the first energy at which ε₁ rises through zero with an ε₂ under 2, or under 5 if that zero is sharp. The strongest peak of energy loss can lie far higher.", "The remaining notes are on the crystal's structure and ground state.", "r²SCAN+U can choose the wrong magnetic order, or give one to a crystal that really has none."], "caution": "The crystal's structure or ground state is in some doubt; see the notes after the results.", "values": {"unscreened_plasma_energy_of_free_electrons_eV": 2.63, "least_unscreened_plasma_energy_over_polarisations_eV": 0.02, "polarisation_of_plasmon_and_onset": "across c", "lowest_plasmon_eV": 1.48, "interband_onset_eV": 2.92, "width_of_clear_window_above_plasmon_eV": 1.43, "reflectance_percent": {"450 nm": 15, "550 nm": 11, "633 nm": 9, "650 nm": 8}, "permittivity_at_633_nm": {"ε1": 3.5, "ε2": 0.22}, "dip_in_reflectance": {"wavelength_nm": 740, "reflectance_percent": 6}, "interband_ε2": {"0.5 eV": 0.0, "0.75 eV": 0.0, "1 eV": 0.02, "1.25 eV": 0.27, "1.5 eV": 0.18, "2 eV": 0.15, "3 eV": 1.0, "5 eV": 1.2}, "colour_CIELAB": {"L*": 40, "a*": -2, "b*": -9, "C*": 9}, "sunlight_absorbed_by_an_opaque_piece_percent": 73, "daylight_through_a_10_nm_film_percent": 93, "width_of_hyperbolic_range_eV": 1.06, "absorption_of_a_small_sphere_in_water_um2_per_um3": {"400 to 700 nm": 2.4, "700 to 1350 nm": 18}, "mean_interband_ε2_from_800_to_2500_nm": 0.1}, "structure": {"cell": {"a": 4.002, "c": 7.776}, "sites": [["Ba", "1a", 0, 0, 0], ["La", "1b", 0, 0, 0.5], ["Mn", "2h", 0.5, 0.5, 0.2577], ["O", "1c", 0.5, 0.5, 0], ["O", "4i", 0, 0.5, 0.301]], "relaxed_in": "r²SCAN+U (U = 1.7 eV on Mn)", "starting_structure": "a calculated one from the Alexandria database"}, "ground_state": {"method": "r²SCAN+U", "program": "dft", "energy_above_hull_meV_per_atom": 0, "magnetic_order": "antiferromagnetic", "kind_of_order_is_decided_in_this_method": false}, "notes_on_the_results": {"notes": ["The free electrons' plasma energy is 2.63 eV (3.2 across c and 0.0 along c). The plasmon is given for light polarised across c, where the crystal conducts best. With the transitions between bands, the lowest plasmon lies at 1.48 eV, where that polarisation's ε₁ rises through zero and ε₂, with the free electrons' part, is 0.58. By axis, the lowest plasmons are: 1.48 eV across c and none under 8 eV along c.", "Up to 8 eV, the mean ε₂ of the transitions between bands has local peaks of 0.29 at 1.3 eV, 3.7 at 3.5 eV, 3.4 at 5.5 eV and 4.4 at 6.5 eV. For light polarised across c, the ε₂ of the transitions between bands first reaches 1 at 2.92 eV. It stays under 1 from the plasmon up to 2.92 eV, which is a clear window of 1.43 eV.", "At 633 nm, by axis, ε is 2.4 + 0.30i across c and 5.7 + 0.06i along c. Depending on the polarisation, it reflects 5% across c and 17% along c, a contrast of 12 points.", "Between 0.5 and 5 eV, a small sphere of it in water absorbs with its most prominent peak at 1.10 eV, where its cross-section for each volume is 86 μm² per μm³ and ε is −3.5 + 0.91i for the polarisation that absorbs most. The sphere's plasmon needs ε₁ near −3.5 and a small ε₂.", "From 0.3 eV, the lowest energy that is looked at, to 1.36 eV the crystal is hyperbolic: ε₁ is negative for one polarisation and positive for another, and in both larger in size than ε₂. The loss matters least at 0.84 eV, where ε is −9.7 + 1.7i across c and 5.2 + 0.00i along c. Its upper end is set by the negative ε₁, and just beyond it ε is −0.75 + 0.78i across c.", "The remaining notes are on the crystal's structure and ground state.", "The crystal comes out as a metal with its U, which suits insulators: a U favours moments, and an order of charges or orbitals that would open a gap can be missed."]}, "run_times": {"this_property": ["r²SCAN+U single point with independent-particle optics (9 atoms, 720 k-points, 180-point k-mesh for the optics, 108 bands, k·p interpolation between the k-points, spin-polarised): 1.9 min on 4 vCPUs (AMD EPYC)."]}}